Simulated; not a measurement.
{"formula": "Pd3Zn2Al2", "space_group": "R-3m", "property": "plasma frequency and Fermi velocity", "method": {"name": "r²SCAN", "program": "The DFT code and BoltzTraP2 26.3.1", "known_error": "In our tests on 28 metals, its plasma frequencies missed the measured ones by 13% in the median and were mostly too high, most of all in the magnets Fe and FeSn, at 1.7 and 2.6 times the measured."}, "notes": ["BoltzTraP2 interpolated the bands from 1513 irreducible k-points. The sums over the Fermi surface are at 300 K, without spin–orbit coupling. The plasma frequency is Drude's, unscreened. All electrons are taken to have one mean free path λ, which isn't calculated. Correlations that make electrons heavier are left out."], "structure": {"cell": {"a": 4.234, "c": 20.541}, "sites": [["Pd", "3a", 0, 0, 0], ["Pd", "6c", 0, 0, 0.2568], ["Zn", "6c", 0, 0, 0.132], ["Al", "6c", 0, 0, 0.3844]], "relaxed_in": "r²SCAN", "starting_structure": "a calculated one from the Alexandria database"}, "values": {"plasma_frequency_eV": 6.39, "rms_fermi_velocity_1e5_m_per_s": 10.2, "resistivity_times_mean_free_path_1e-16_ohm_m2": 12.7, "lowest_plasma_frequency_eV": 5.62, "highest_plasma_frequency_eV": 6.75, "resistivity_times_mean_free_path_along_best_axis_1e-16_ohm_m2": 11.3, "resistivity_times_mean_free_path_along_worst_axis_1e-16_ohm_m2": 16.7}, "ground_state": {"method": "r²SCAN", "program": "dft", "energy_above_hull_meV_per_atom": 68, "magnetic_order": "none"}, "notes_on_the_results": {"notes": ["The plasma frequency is 6.75 eV in the ab plane and 5.62 along c, with a root mean square of 6.39. On their own k-mesh, these sums have 0.23 states per eV and atom at the Fermi level.", "The resistivity times λ is 11.3 × 10⁻¹⁶ Ω m² in the ab plane and 16.7 along c, with a harmonic mean of 12.7."]}, "run_times": {"this_property": ["r²SCAN single point with band energies, 2 runs (7 atoms, 500 k-points): 10 s (bands at 98 k-points) and 10 s (bands at 213 k-points) on 4 vCPUs (AMD EPYC).", "r²SCAN single point with band energies, 5 runs (7 atoms, 500 k-points): from 8 s (bands at 320 k-points) to 22 s (bands at 1,513 k-points) on 16 vCPUs (AMD EPYC), summing to 63 s.", "BoltzTraP2, band interpolation and Boltzmann transport, 4 runs (7 atoms, 5 bands): from 14 s (98 irreducible k-points) to 25 s (1,513 irreducible k-points) on 4 vCPUs (AMD EPYC), summing to 68 s.", "Together these used 23 vCPU-minutes."]}}